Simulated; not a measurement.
{"formula": "Na4BeAlSi4O12Cl", "space_group": "I-4", "property": "Seebeck coefficient against doping and temperature", "of": {"carriers": "electrons"}, "method": {"name": "Boltzmann equation at a constant relaxation time, on HSE06's bands with spin–orbit coupling, as our own script fitted them to its levels and r²SCAN's", "program": "The DFT code and BoltzTraP2 26.3.1", "known_error": "In our only tests with gaps over 1 eV in r²SCAN, on three oxides and TiCoSb, whose gaps reach 2.2 eV, it fell short of all 14 measured coefficients, typically by a third."}, "notes": ["BoltzTraP2 interpolated the bands from 68 k-points that symmetry leaves distinct, and misses further points near the edges by about 2 meV.", "Each mass is that of one parabolic band with as many electrons and the same conductivity or Seebeck coefficient.", "The values without an axis are for grains of all orientations side by side.", "While one sign of carrier conducts, the coefficient depends on how the relaxation time changes with energy, and not on its length. The second set of values has scattering in proportion to the density of states, which in doped crystals missed measurements by more, nearly always falling short, and sometimes had the wrong sign.", "The highest power factor is sought among the dopings of 10¹⁷ to 10²¹ per cm³ that give the coefficient the carriers' own sign, and leave the Fermi level within 0.5 eV of the gap.", "Doping only moves the Fermi level in the static crystal's bands, which is crude at 10²¹ per cm³. Phonon drag and polarons are left out, and whether the crystal can be so doped or so heated isn't calculated.", "The remaining notes are on the crystal's structure and ground state.", "The gap in r²SCAN is typically 20 to 30% too narrow, by our tests."], "caution": "Some of these results are doubtful; see the notes after them.", "values": {"net_doping_per_cm3": [1e+18, 1e+19, 1e+20, 1e+21], "seebeck_coefficient_microvolt_per_K": {"300 K": [-406, -215, -70, null], "600 K": [-496, -301, -126, null], "900 K": [-550, -353, -168, null]}, "seebeck_coefficient_with_scattering_by_density_of_states_microvolt_per_K": {"300 K": [-358, -173, -46, null], "600 K": [-449, -255, -91, null], "900 K": [-501, -305, -127, null]}, "seebeck_coefficient_by_axis_microvolt_per_K": {"a": {"300 K": [-406, -215, -70, null], "600 K": [-496, -301, -126, null], "900 K": [-549, -352, -168, null]}, "c": {"300 K": [-407, -216, -70, null], "600 K": [-496, -301, -126, null], "900 K": [-550, -353, -168, null]}}, "conductivity_over_relaxation_time_1e18_per_ohm_m_s": {"300 K": [0.055, 0.55, 5.3, null], "600 K": [0.054, 0.54, 5.3, null], "900 K": [0.053, 0.53, 5.2, null]}, "conductivity_over_relaxation_time_by_axis_1e18_per_ohm_m_s": {"a": {"300 K": [0.055, 0.55, 5.3, null], "600 K": [0.054, 0.54, 5.2, null], "900 K": [0.053, 0.53, 5.2, null]}, "c": {"300 K": [0.055, 0.55, 5.3, null], "600 K": [0.054, 0.54, 5.3, null], "900 K": [0.053, 0.53, 5.2, null]}}, "fermi_level_above_the_conduction_band_bottom_eV": {"300 K": [-0.06, 0.01, 0.15, null], "600 K": [-0.17, -0.04, 0.13, null], "900 K": [-0.3, -0.12, 0.11, null]}, "conductivity_mass_in_electron_masses": {"300 K": [0.51, 0.52, 0.53, null], "600 K": [0.52, 0.53, 0.54, null], "900 K": [0.53, 0.54, 0.54, null]}, "seebeck_mass_in_electron_masses": {"300 K": [0.51, 0.51, 0.51, null], "600 K": [0.51, 0.51, 0.52, null], "900 K": [0.51, 0.52, 0.52, null]}, "highest_power_factor_over_relaxation_time_1e10_W_per_m_K2_s": {"300 K": 3.0, "600 K": 8.3, "900 K": 15}, "doping_at_that_power_factor_per_cm3": {"300 K": 3e+19, "600 K": 9e+19, "900 K": 2e+20}, "seebeck_coefficient_at_that_power_factor_microvolt_per_K": {"300 K": -129, "600 K": -131, "900 K": -136}, "gap_of_these_bands_eV": 6.44}, "structure": {"cell": {"a": 8.623, "c": 8.869}, "sites": [["Na", "8g", 0.1543, 0.3015, 0.0677], ["Be", "2a", 0, 0, 0], ["Al", "2b", 0, 0, 0.5], ["Si", "8g", 0.0141, 0.2464, 0.7541], ["O", "8g", 0.0385, 0.8474, 0.8992], ["O", "8g", 0.0783, 0.1476, 0.6125], ["O", "8g", 0.1329, 0.6508, 0.6909], ["Cl", "2c", 0, 0.5, 0.25]], "relaxed_in": "r²SCAN", "starting_structure": "a measured one from the Crystallography Open Database"}, "ground_state": {"method": "r²SCAN", "program": "dft", "energy_above_hull_meV_per_atom": 0, "magnetic_order": "none"}, "notes_on_the_results": {"notes": ["The bands are r²SCAN's, corrected by a fit to HSE06's own levels at 35 k-points. Near the edges the fit misses a point that is left out of it by about 4 meV, on average.", "The bands have a gap of 6.44 eV, against a gap of 5.34 eV in r²SCAN with spin–orbit coupling.", "Within 0.3 eV of their bottom, the conduction bands have minima at Γ (one valley).", "A null Seebeck coefficient at one doping is where the Fermi level would lie over 0.5 eV beyond the gap, which wasn't calculated.", "The remaining notes are on the crystal's structure and ground state.", "Learned potentials relaxed some other structures of this formula and put them higher, and DFT didn't calculate them, so one may still be lower."]}, "run_times": {"this_property": ["r²SCAN+SOC single point with band energies, 4 runs (23 atoms, 3×3×3 k-mesh): from 10 s (bands at 5 k-points) to 40 s (bands at 64 k-points) on 16 vCPUs (AMD EPYC), summing to 95 s.", "Gaussian-process model of a hybrid's correction to the bands, 3 runs: 1 s each on 4 vCPUs, summing to 3 s.", "HSE06+SOC single point with band energies, 2 runs (23 atoms, 16 k-points, light settings): 3.5 min (bands at 12 k-points) and 4.0 min (bands at 18 k-points) on 16 vCPUs (AMD EPYC).", "BoltzTraP2, band interpolation and Boltzmann transport (23 atoms, 30 bands, 68 irreducible k-points): 8 s on 4 vCPUs (AMD EPYC).", "BoltzTraP2, band interpolation and search for valleys (23 atoms, 30 bands, 68 irreducible k-points): 2 s on 4 vCPUs (AMD EPYC).", "Together these used 2.5 vCPU-hours."]}}